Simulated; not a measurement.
{"formula": "PbMgMn2Cl8", "space_group": "P2/m", "property": "effective masses", "method": {"name": "r²SCAN+U+rVV10 without spin–orbit coupling or phonons, as the bare bands' conductivity masses, averaged over each edge's carriers at 300 K", "program": "The DFT code and BoltzTraP2 26.3.1"}, "notes": ["A carrier's mass is the harmonic mean over directions.", "The distance to the next band is the least at one k-point, among the states within 0.1 eV of the edge.", "Spin–orbit coupling on its heavy atoms can change the masses markedly.", "The moments are held in their order, which a real crystal may have lost at 300 K. Another order, even of nearly the same energy, can halve or double a heavy mass.", "These masses can depend strongly on the U, and with the same U two codes differed by a quarter in one of our tests. Real carriers in such a crystal may hop as small polarons, which are left out.", "The remaining notes are on the crystal's structure and ground state.", "In our tests on five chlorides and bromides, the gap in r²SCAN with a U was up to 1.5 eV too narrow.", "With spin–orbit coupling a gap in r²SCAN+U+rVV10 is usually too narrow, so it needn't be nearer the real one than the gap without.", "r²SCAN+U+rVV10 can choose the wrong magnetic order, or give one to a crystal that really has none."], "caution": "Some of these results are doubtful; see the notes after them.", "structure": {"cell": {"a": 5.924, "b": 7.843, "c": 6.232, "beta": 91.08}, "sites": [["Pb", "1a", 0, 0, 0], ["Mg", "1b", 0, 0.5, 0], ["Mn", "2l", 0.5, 0.2615, 0.5], ["Cl", "2m", 0.2789, 0, 0.6343], ["Cl", "2n", 0.2611, 0.5, 0.6652], ["Cl", "4o", 0.2479, 0.2801, 0.1674]], "relaxed_in": "r²SCAN+U+rVV10 (U = 1.7 eV on Mn)", "starting_structure": "a calculated one from the Alexandria database"}, "values": {"electron_mass_mₑ": 6.1, "electron_masses_by_direction_mₑ": {"along b": 3.4, "at 2° from [101]": 8.0, "along [10−1]": 13}, "electron_density_of_states_mass_mₑ": 3.8, "effective_density_of_conduction_states_at_300_K_per_cm3": 1.9e+20, "distance_to_the_next_conduction_band_of_its_spin_eV": 0.09, "hole_mass_mₑ": 1.1, "hole_masses_by_direction_mₑ": {"along [10−1]": 0.59, "along b": 1.1, "at 3° from [101]": 20}, "hole_density_of_states_mass_mₑ": 2.5, "effective_density_of_valence_states_at_300_K_per_cm3": 1e+20, "distance_to_the_next_valence_band_of_its_spin_eV": 0.06}, "ground_state": {"method": "r²SCAN+U+rVV10", "program": "dft", "energy_above_hull_meV_per_atom": 55, "magnetic_order": "antiferromagnetic"}, "notes_on_the_results": {"notes": ["The magnetic cell is twice as large as the crystal's primitive cell. That folds the bands, so the next band can be the same one, brought from another wavevector."], "on_the_method": {"known_error": "We have no test on magnets or on bands as narrow as its electrons', whose masses depend strongly on the functional and the U, and whose real carriers often hop as small polarons."}}, "run_times": {"this_property": ["r²SCAN+U+rVV10 single point with band energies, 7 runs (24 atoms, 75 k-points, spin-polarised): from 43 s (bands at 32 k-points) to 3.2 min (bands at 320 k-points) on 16 vCPUs (Intel Xeon), summing to 14 min.", "BoltzTraP2, band interpolation and Boltzmann transport (24 atoms, 20 bands, 533 irreducible k-points): 21 s on 4 vCPUs (AMD EPYC).", "Together these used 3.8 vCPU-hours."]}}